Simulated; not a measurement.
{"formula": "Yb5Ge3", "space_group": "P6_3/mcm", "property": "a calculation that gave no result", "of": {"calculation": "a metal's optical spectrum", "settings": {"wavelength": 633, "thickness": 10, "windows": true}}, "method": {"name": "a metal's optical spectrum, for the crystal as relaxed in r²SCAN", "program": "dft"}, "notes": ["The remaining notes are on the crystal's structure and ground state.", "A real form can lie above another if it is made at high pressure or temperature. DFT can also misrank two forms, as r²SCAN puts rutile above anatase, and hcp Co above bcc.", "r²SCAN binds trivalent Yb too weakly, by about 0.6 eV for each Yb atom beyond its usual error, and divalent YbCl₂ by 0.4, in our tests against measurement. It also puts Yb's filled 4f levels too high, which narrows the gap of a compound of divalent Yb or closes it."], "caution": "The crystal's structure or ground state is in some doubt; see the notes after the results.", "structure": {"cell": {"a": 8.557, "c": 6.514}, "sites": [["Yb", "4d", "1/3", "2/3", 0], ["Yb", "6g", 0.2739, 0, 0.25], ["Ge", "6g", 0.622, 0, 0.25]], "relaxed_in": "r²SCAN", "starting_structure": "a measured one from the Crystallography Open Database"}, "ground_state": {"method": "r²SCAN", "program": "dft", "energy_above_hull_meV_per_atom": 17, "magnetic_order": "ferrimagnetic", "kind_of_order_is_decided_in_this_method": false}, "notes_on_the_results": {"notes": ["It was stopped before it finished.", "The remaining notes are on the crystal's structure and ground state.", "The crystal lies 17 meV per atom above another structure of this formula, one built by analogy with a form of Yb₅Sn₃, in space group I4/mcm.", "The magnetic order is undecided, since the lowest states are too close to rank with confidence. DFT often gives a metal weak moments that the real one lacks, so this one's may not be real.", "Spin–orbit coupling takes the ground state's density of states at the Fermi level from 2.69 to 4.58 per eV per atom. So large a change may come from a sharp peak, and is then unreliable.", "Spin–orbit coupling takes the ground state's largest spin moment from 0.32 to 0.21 μB."]}, "run_times": {"this_calculation": ["r²SCAN single point with independent-particle optics, with its SCF unconverged, 2 runs (16 atoms, 288 k-points, 164 empty bands, spin-polarised): 18 to 32 min each on 16 vCPUs (AMD EPYC).", "r²SCAN single point with independent-particle optics, out of memory (16 atoms, 288 k-points, 164 empty bands, spin-polarised): 2 s on 16 vCPUs (AMD EPYC).", "Together these used 13 vCPU-hours."]}}